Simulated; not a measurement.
{"formula": "NiSn3(PO4)4", "space_group": "Pm", "property": "refractive index and optical absorption", "method": {"name": "r²SCAN+U by independent particles, moved to HSE06's gap, without excitons, local fields, phonons or spin–orbit coupling", "program": "dft", "known_error": "We have no test on magnets, and in our tests on 54 other crystals with direct gaps over 1.2 eV, it missed the refractive index measured below the gap by 3% on average."}, "notes": ["In a magnet one shift for all transitions is crude, and those within an ion's own shell, which colour many such crystals, are missing.", "The onsets share the error of HSE06's gap. In our tests on 44 magnetic insulators of 3d metals, HSE06 missed the measured gap, mostly an edge of absorption, by 0.7 eV on average, and was usually too wide.", "The remaining notes are on the crystal's structure and ground state.", "In our tests on oxides of divalent Mn or Ni, the gap in r²SCAN with a U was mostly too narrow, by up to 1.8 eV.", "r²SCAN+U can choose the wrong magnetic order, or give one to a crystal that really has none."], "structure": {"cell": {"a": 4.98, "b": 6.018, "c": 10.054, "beta": 90.4}, "sites": [["Ni", "1a", 0.0382, 0, -0.0023], ["Sn", "1a", 0.3761, 0, 0.5099], ["Sn", "1b", 0.5359, 0.5, 0.9456], ["Sn", "1b", 0.8743, 0.5, 0.4421], ["P", "1a", 0.5703, 0, 0.8184], ["P", "1a", 0.7839, 0, 0.314], ["P", "1b", 0.1046, 0.5, 0.1227], ["P", "1b", 0.3569, 0.5, 0.6535], ["O", "1a", 0.0597, 0, 0.3842], ["O", "1a", 0.2719, 0, 0.8379], ["O", "1a", 0.6378, 0, 0.6681], ["O", "1a", 0.8114, 0, 0.1665], ["O", "1b", 0.1645, 0.5, 0.268], ["O", "1b", 0.2603, 0.5, 0.7985], ["O", "1b", 0.6568, 0.5, 0.6505], ["O", "1b", 0.7986, 0.5, 0.0972], ["O", "2c", 0.2442, 0.3001, 0.0495], ["O", "2c", 0.2277, 0.2958, 0.5803], ["O", "2c", 0.6082, 0.1933, 0.3749], ["O", "2c", 0.717, 0.2008, 0.8887]], "relaxed_in": "r²SCAN+U (U = 2.4 eV on Ni)", "starting_structure": "a calculated one from the Materials Project"}, "values": {"refractive_index_at_long_wavelengths": 1.81, "electronic_permittivity": 3.29, "refractive_index_at_589_nm": 1.87, "refractive_index_at_589_nm_by_polarisation": {"at 14° from a": 1.85, "at 14° from c": 1.86, "along b": 1.88}, "birefringence_at_long_wavelengths": 0.016, "birefringence_at_589_nm": 0.035, "abbe_number": null, "onset_of_direct_absorption_at_1_per_μm_eV": 2.85, "onset_above_band_gap_eV": 0.8, "onset_of_direct_absorption_at_10_per_μm_eV": 3.11, "direct_absorption_at_589_nm_per_μm": 0, "efficiency_of_an_ideal_solar_cell_0.5_μm_thick_by_direct_absorption_percent": 5.5}, "ground_state": {"method": "r²SCAN+U", "program": "dft", "energy_above_hull_meV_per_atom": 113, "magnetic_order": "antiferromagnetic"}, "notes_on_the_results": {"notes": ["Every transition is moved up by 0.77 eV, which makes the least direct gap 2.19 eV, as in HSE06. The band gap in HSE06 is 2.04 eV, and without phonons nothing is absorbed between the two.", "The transition across r²SCAN+U's least direct gap is forbidden or nearly so: its Kane energy 2|p|²/m is under 0.01 eV. No transition at that point up to 3.0 eV higher has a mean Kane energy of 1 eV.", "Direct absorption that is under 1 per μm, but can still matter in a thick piece, begins at the least direct gap of 2.19 eV.", "The polarisations' onsets lie close together: their spread, from where one reaches 1 per μm to where all do, is 0.05 eV.", "Up to 9 eV, the mean ε₂, smoothed by 0.1 eV, has peaks of 0.82 at 3.1 eV, 2.6 at 5.8 eV and 3.1 at 6.4 eV.", "The mean index rises by 0.0655 from 656 to 486 nm, for an Abbe number of 13.2, which doesn't count, since the crystal absorbs at or near those wavelengths.", "Sunlight (AM1.5G) offers 13.7 mA/cm² above the band gap of 2.04 eV, of which a film 500 nm thick on a mirror, with no reflection at its front, absorbs 3.5 by direct transitions. With only the radiative loss of a perfect absorber with that gap, a film's efficiency would be 5.5%."]}, "run_times": {"this_property": ["HSE06 single point with band energies (48 atoms, 12 k-points, bands at 5 k-points, spin-polarised): 80 s on 32 vCPUs (AMD EPYC).", "r²SCAN+U single point with independent-particle optics (48 atoms, 64 k-points, 320 bands, k·p interpolation between the k-points, spin-polarised): 4.2 min on 16 vCPUs (AMD EPYC).", "r²SCAN+U single point with independent-particle optics (48 atoms, 64 k-points, 1 k-point for the optics, 70 empty bands, spin-polarised): 2.1 min on 16 vCPUs (AMD EPYC).", "Together these used 2.4 vCPU-hours."]}}